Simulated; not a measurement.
{"material": "amorphous Ge₂In₂O₇ on GaN", "family": "amorphous insulators on GaN and silicon carbide", "design": {"channel": "GaN", "host": "In", "guest": "Ge", "share": 0.5, "nitrogen": 0}, "what": "band alignment of amorphous Ge₂In₂O₇ on GaN(0001)", "method": "The line-up is the mean of 10 stacks in r²SCAN, and the insulator's edges are the median of 6 vibrating cells in dielectric-dependent PBE0. All were quenched with the learned potential PET-MAD. The channel's edges are HSE06's, with spin–orbit coupling. The code is our DFT code, but for the channel's lattice and spin–orbit shift and the permittivity, which are VASP's. The interfaces are abrupt, with no interlayer. A stack has a gap if r²SCAN gives it over 0.3 eV at its one k-point. The others are averaged in, and the barriers are unsound if they are the majority. The optical permittivity is from r²SCAN in VASP.", "check_against_measurements": {"summary": "Barriers for holes were compared with 18 photoemission values from three groups, mostly of simple oxides on GaN. A change of insulator within one group's values was 0.63 eV off, against 1.03 eV for predicting no change, but among the metal oxides alone it was hardly better than predicting no change. Barriers for electrons failed the same check (1.6 eV off, no better than no change), and oxynitrides, the interface's own dipole and the other properties are unchecked.", "properties": {"barrier for holes": {"bar": "missed, with an error in a change of 0.63 eV, where 0.5 was allowed and predicting no change gives 1.03", "least_change_taken_as_resolved": "0.65 eV"}}, "failed": {"barrier for electrons": "an error in a change of 1.63 eV, against a bar of 0.50 and 1.60 for predicting no change"}}, "known_limit": "Against 12 measured cases on GaN and SiC, ten of this method's conduction edges were within about 0.8 eV, as often high as low. MgO's was about 3 eV too low, and that of an oxide of Al and Ti 1.5 eV too high. So a change in the barrier for electrons between insulators was no better than predicting none.", "caveats": ["By our own rule, a cell is partly crystallised if its cations' strongest Bragg peak is over half a perfect crystal's. Glassy ones have 0.15 to 0.4 of it, and some lie between.", "The hybrid's gaps of these glasses can miss those of real films by about 2 eV either way. Silica's is 9.9 eV against a measured 8.9 (Afanas'ev and Stesmans, 2000), and MgO's barriers on GaN are 2.3 eV for holes and 0.1 for electrons, against a measured 1.2 and 2.8 (Supardan and colleagues, 2019)."], "percent_of_stacks_with_a_gap": 100.0, "channel_gap_ev": 3.154, "values": {"electron_barrier_ev": -0.567, "hole_barrier_ev": 1.379, "insulator_gap_ev": 3.965, "density_g_cm3": 5.299, "optical_permittivity": 3.501}, "standard_errors_of_sampling": {"electron_barrier_ev": 0.079, "hole_barrier_ev": 0.1, "insulator_gap_ev": 0.08, "density_g_cm3": 0.055, "optical_permittivity": 0.033}, "partly_crystallised_but_counted_with_the_rest": {"stacks": "0 of 10", "cells_of_the_glass": "0 of 6"}, "definitions": "The barrier for holes is the channel's valence edge less the insulator's, and that for electrons is the insulator's conduction edge less the channel's. By our own rule, the glass's valence edge passes over one filled level for every 20 anions, which in oxides usually puts it 0.2 to 0.7 eV under the highest, and with nitrogen can put it further. Its conduction edge passes over up to as many empty levels that are spread over fewer than ten atoms.", "run_times": ["r²SCAN and HSE06 on the channel's crystal in our DFT code (4 atoms): 11 s on 16 vCPUs (Intel Xeon).", "melt, quench and vibrations of the glass with PET-MAD, 6 runs (110 atoms): 1,617 to 2,341 s each on 4 vCPUs (AMD EPYC).", "r²SCAN relaxation of the glass in our DFT code, 6 runs (110 atoms): 145 to 661 s each on 16 vCPUs (AMD EPYC).", "levels of the glass in our DFT code, once with HSE06 and twice with dielectric-dependent PBE0, 6 runs (110 atoms): 272 to 592 s each on 16 vCPUs (AMD EPYC, Intel Xeon).", "melt and quench of the insulator on the channel with PET-MAD, 10 runs (298 atoms): 800 to 2,537 s each on 16 vCPUs (AMD EPYC, Intel Xeon).", "r²SCAN relaxation of the stack in our DFT code, 10 runs (388 atoms): 312 to 782 s each on 16 vCPUs (AMD EPYC, Intel Xeon)."]}